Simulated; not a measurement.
{"formula": "Ti2Ta4C3S3", "space_group": "C2/c", "property": "relaxed structure and formation energy", "method": {"name": "r²SCAN", "program": "dft", "known_error": "On compounds other than oxides and halides in our tests, it missed measured formation enthalpies by 0.06 eV per atom and volumes by 1.6% on average. Its competing phases and elements may have used any of our builds. Put on one zero, their energies agreed within 0.13 meV per atom in nine of ten, but about one magnetic run in fifty ended in another state."}, "notes": ["A learned potential took the relaxation's first steps, and DFT finished it. No distortion of lower symmetry was looked for, except any that an order of spins or orbitals brings, so the crystal may be unstable against one.", "The values with spin–orbit coupling rest on a further run, with no atom moved. All the others leave it out.", "The hull is built from a list of measured and predicted phases of these elements, in the same method. Most of those were relaxed by a learned potential and then loosely by DFT, which in a few left the potential's cell as it was.", "In our tests the cohesive energies of 22 transition metals missed by 0.4 eV per atom on average, and a compound carries its elements' errors in proportion.", "The states at the Fermi level are averaged over about 0.1 eV.", "A label such as Ta1 counts that element's sites, in the structure's order.", "Our list of phases has no other structure of this formula, so none was compared."], "structure": {"cell": {"a": 9.851, "b": 5.695, "c": 11.811, "beta": 106.17}, "sites": [["Ti", "8f", 0.0503, 0.0822, 0.9041], ["Ta", "8f", 0.1147, 0.415, 0.0942], ["Ta", "8f", 0.2195, 0.4175, 0.4058], ["C", "4c", 0.25, 0.25, 0], ["C", "8f", 0.0817, 0.2455, 0.5], ["S", "4e", 0, 0.5868, 0.25], ["S", "8f", 0.1649, 0.0818, 0.2499]], "relaxed_in": "r²SCAN", "before_relaxation": {"source": "a calculated one from the Open Quantum Materials Database", "space_group": "C2/c", "cell": {"a": 9.859, "b": 5.692, "c": 11.878, "beta": 106.06}, "sites": [["Ti", "8f", 0.0498, 0.0819, 0.9038], ["Ta", "8f", 0.1149, 0.4135, 0.0953], ["Ta", "8f", 0.2199, 0.4179, 0.4047], ["C", "4c", 0.25, 0.25, 0], ["C", "8f", 0.0825, 0.2477, 0.5], ["S", "4e", 0, 0.5875, 0.25], ["S", "8f", 0.1643, 0.0806, 0.2502]]}}, "values": {"formation_energy_eV_per_atom": -1.068, "energy_above_hull_meV_per_atom": 51, "cohesive_energy_eV_per_atom": 7.14, "band_gap_eV": 0.0, "states_at_fermi_level_per_eV_per_atom": 0.3, "unenhanced_sommerfeld_coefficient_mJ_per_K2_per_mol_of_atoms": 0.71, "density_g_per_cm3": 9.93, "volume_Å3_per_atom": 13.26, "magnetic_order": "none", "formation_energy_with_spin_orbit_eV_per_atom": -1.063, "band_gap_with_spin_orbit_eV": 0.0, "states_at_fermi_level_with_spin_orbit_per_eV_per_atom": 0.3, "dimensions_of_bonding": 3, "is_polar": false, "nearest_neighbours_Å": {"Ti–C": 2.16, "Ta–C": 2.17, "Ti–S": 2.56}, "neighbours": {"Ti": "3 C (2 at 2.16 and 1 at 2.20 Å), 3 S (1 at 2.56 and 2 at 2.57 Å), 8 Ta (2 at 2.87 and 6 at 3.26 to 3.30 Å) and 2 Ti at 2.87 and 3.50 Å [TiC₃S₃ octahedron, angles 79 to 97°]", "Ta1 and Ta2": "3 C at 2.17 to 2.21 Å, 3 S at 2.59 to 2.60 Å, 6 Ta (2 at 2.86 and 4 at 3.27 to 3.54 Å) and 4 Ti (1 at 2.87 and 3 at 3.26 to 3.30 Å) [TaC₃S₃ octahedron, angles 79 to 98°]", "C1": "4 Ta at 2.17 Å and 2 Ti at 2.20 Å", "C2": "2 Ti at 2.16 Å and 4 Ta (2 at 2.17 and 2 at 2.21 Å)", "S1 and S2": "2 Ti at 2.56 to 2.57 Å and 4 Ta at 2.59 to 2.60 Å"}, "lowest_mixture_of_other_formulas": [{"formula": "Ta4C3", "space_group": "R-3m", "share_of_atoms": 0.424, "formation_energy_eV_per_atom": -0.715, "structure_is_from": "our own calculations"}, {"formula": "TiTa3S6", "space_group": "P6_322", "share_of_atoms": 0.303, "formation_energy_eV_per_atom": -1.408, "structure_is_by_analogy": true}, {"formula": "Ti2CS", "space_group": "P6_3/mmc", "share_of_atoms": 0.273, "formation_energy_eV_per_atom": -1.427, "structure_is_from": "the Materials Project"}], "energy_above_that_mixture_meV_per_atom": 51}, "notes_on_the_results": {"notes": ["Through its 3 C and 3 S, Ti shares a face with 1 Ti, edges with 1 Ti and 8 Ta, and corners with 1 Ti (Ti–C–Ti 180°) and 8 Ta. Through its 3 C and 3 S, each Ta shares a face with 1 Ta, edges with 4 Ti and 5 Ta, and corners with 4 Ti and 5 Ta (Ta–C/S–Ta 136 to 180°).", "The formation energy is relative to ω-Ti (lower in r²SCAN than its usual form), bcc Ta, graphite and orthorhombic S₈.", "No lower state came from starting with parallel or opposed spins."]}, "run_times": {"relaxation_and_ground_state": ["The learned potential PET-MAD, first guess at the structure, which DFT may not use (24 atoms): 11 s on 4 vCPUs (Intel Xeon).", "r²SCAN single point (24 atoms, 32 k-points, spin-polarised): 20 s on 4 vCPUs (AMD EPYC).", "r²SCAN single point, 11 runs: from 8 s (24 atoms, 96 k-points, light settings) to 48 s (48 atoms, 54 k-points, spin-polarised, light settings) on 16 vCPUs, summing to 4.7 min.", "r²SCAN relaxation, 2 runs (24 atoms): 24 s (144 k-points, 6 steps) and 36 s (288 k-points, 5 steps) on 16 vCPUs (AMD EPYC).", "r²SCAN single point with band energies (24 atoms, 144 k-points, bands at 194 k-points): 30 s on 16 vCPUs (AMD EPYC).", "r²SCAN single point with density of states (24 atoms, 64 k-points, 512-point k-mesh for the density of states): 22 s on 16 vCPUs (Intel Xeon).", "r²SCAN+SOC single point with density of states (24 atoms, 64 k-points, 512-point k-mesh for the density of states): 52 s on 16 vCPUs (AMD EPYC).", "Together these used 2.0 vCPU-hours."]}}